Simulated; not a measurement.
{"material": "amorphous Ba₀.₇Si₀.₃O₁.₃ on 4H-SiC", "family": "amorphous insulators on GaN and silicon carbide", "design": {"channel": "4H-SiC", "host": "Ba", "guest": "Si", "share": 0.3, "nitrogen": 0}, "what": "one cell of amorphous Ba₀.₇Si₀.₃O₁.₃", "formula": "Ba30O56Si13", "method": "Quenched from the melt with the learned potential PET-MAD, which also gave the vibrations, and relaxed with its cell in r²SCAN (our DFT code). The gap with vibrations is from one snapshot, so its difference from the gap at rest is noisy. A gap is at Γ. It passes over one filled level for every 20 anions, and up to as many empty ones that are spread over fewer than ten atoms. Our DFT code is version 0.2.0, and VASP is version 6.6.1, in our patched build r10. PET-MAD gives forces in two ways, as the gradient of its energy and by a quicker direct prediction, which needn't agree with it. This cell was quenched with the gradient, and the glasses in the method's own check against measurements with the direct forces. The optical permittivity is from r²SCAN in VASP.", "check_against_measurements": {"summary": "Barriers for holes were compared with 18 photoemission values from three groups, mostly of simple oxides on GaN. A change of insulator within one group's values was 0.63 eV off, against 1.03 eV for predicting no change, but among the metal oxides alone it was hardly better than predicting no change. Barriers for electrons failed the same check (1.6 eV off, no better than no change), and oxynitrides, the interface's own dipole and the other properties are unchecked.", "properties": {"barrier for holes": {"bar": "missed, with an error in a change of 0.63 eV, where 0.5 was allowed and predicting no change gives 1.03", "least_change_taken_as_resolved": "0.65 eV"}}, "failed": {"barrier for electrons": "an error in a change of 1.63 eV, against a bar of 0.50 and 1.60 for predicting no change"}}, "known_limit": "Against 12 measured cases on GaN and SiC, ten of this method's conduction edges were within about 0.8 eV, as often high as low. MgO's was about 3 eV too low, and that of an oxide of Al and Ti 1.5 eV too high. So a change in the barrier for electrons between insulators was no better than predicting none.", "caveats": ["By our own rule, a cell is partly crystallised if its cations' strongest Bragg peak is over half a perfect crystal's. Glassy ones have 0.15 to 0.4 of it, and some lie between.", "The hybrid's gaps of these glasses can miss those of real films by about 2 eV either way. Silica's is 9.9 eV against a measured 8.9 (Afanas'ev and Stesmans, 2000), and MgO's barriers on GaN are 2.3 eV for holes and 0.1 for electrons, against a measured 1.2 and 2.8 (Supardan and colleagues, 2019)."], "quench_ps": 13.8, "partly_crystallised": false, "density_g_cm3": 4.64, "optical_permittivity_zz": 3.026, "gap_ev": {"r2scan": 3.662, "hse06": 4.591, "dielectric_dependent_pbe0": 6.02, "dielectric_dependent_pbe0_with_vibrations": 5.701}, "cations": {"Ba": {"anions_around": 5.967, "median_bond_angstrom": 2.736}, "Si": {"anions_around": 4.0, "median_bond_angstrom": 1.636}}, "largest_force_left_ev_angstrom": 0.053, "structure_from_learned_potential": {"lattice_angstrom": [[12.595, 0.0, 0.0], [0.0, 12.595, 0.0], [0.0, 0.0, 12.595]], "sites_fractional": [["O", 0.8097, 0.4425, 0.4337], ["Ba", 0.2421, 0.3364, 0.9945], ["Ba", 0.4875, 0.1843, 0.362], ["Ba", 0.7353, 0.0659, 0.8723], ["O", 0.524, 0.9732, 0.9176], ["O", 0.2017, 0.933, 0.9062], ["Si", 0.0667, 0.2918, 0.5062], ["Ba", 0.1873, 0.3029, 0.2707], ["Ba", 0.3528, 0.8238, 0.3926], ["Si", 0.4384, 0.4767, 0.6437], ["O", 0.0061, 0.7709, 0.6218], ["O", 0.31, 0.654, 0.2492], ["Ba", 0.8593, 0.6064, 0.5122], ["Ba", 0.6211, 0.4449, 0.4125], ["O", 0.6632, 0.1921, 0.242], ["O", 0.6158, 0.2594, 0.5095], ["O", 0.9918, 0.3053, 0.6107], ["O", 0.0802, 0.6842, 0.8024], ["Ba", 0.2595, 0.5391, 0.4415], ["O", 0.541, 0.3634, 0.2316], ["Ba", 0.0005, 0.029, 0.3642], ["Ba", 0.7323, 0.7314, 0.9815], ["O", 0.1005, 0.4101, 0.4612], ["O", 0.311, 0.4579, 0.6424], ["O", 0.4456, 0.1627, 0.5828], ["Si", 0.8819, 0.9156, 0.1132], ["O", 0.1183, 0.3847, 0.8491], ["Si", 0.0801, 0.7714, 0.508], ["O", 0.1194, 0.0269, 0.7394], ["Ba", 0.8746, 0.2213, 0.088], ["O", 0.064, 0.2904, 0.1237], ["O", 0.1168, 0.893, 0.4852], ["Ba", 0.9415, 0.4121, 0.2997], ["O", 0.8643, 0.5509, 0.1286], ["Si", 0.9728, 0.6972, 0.7329], ["O", 0.6671, 0.5305, 0.0375], ["O", 0.4942, 0.3555, 0.6511], ["Ba", 0.0173, 0.5091, 0.9675], ["O", 0.9288, 0.1131, 0.9387], ["Si", 0.5458, 0.2393, 0.6155], ["O", 0.8105, 0.9218, 0.005], ["Si", 0.2143, 0.0358, 0.828], ["Ba", 0.2457, 0.0442, 0.5508], ["O", 0.5252, 0.7745, 0.0115], ["Si", 0.6197, 0.7382, 0.3903], ["O", 0.3506, 0.025, 0.3554], ["Ba", 0.3005, 0.8052, 0.0356], ["O", 0.6244, 0.819, 0.8234], ["O", 0.825, 0.8301, 0.1926], ["Ba", 0.9946, 0.7036, 0.2095], ["O", 0.6144, 0.2618, 0.0485], ["O", 0.5677, 0.8476, 0.3616], ["Ba", 0.2476, 0.8005, 0.7209], ["O", 0.8782, 0.765, 0.7865], ["O", 0.6854, 0.7285, 0.4971], ["O", 0.3219, 0.0415, 0.7568], ["O", 0.7418, 0.3811, 0.1715], ["O", 0.8339, 0.4064, 0.9812], ["O", 0.175, 0.2268, 0.5351], ["Ba", 0.5837, 0.3802, 0.8694], ["O", 0.2035, 0.145, 0.898], ["O", 0.4715, 0.5386, 0.535], ["O", 0.4145, 0.8087, 0.8347], ["O", 0.1673, 0.6428, 0.088], ["O", 0.8933, 0.0289, 0.1784], ["Ba", 0.712, 0.9908, 0.2863], ["Ba", 0.4999, 0.9919, 0.7003], ["Ba", 0.309, 0.2632, 0.7303], ["Si", 0.2932, 0.0606, 0.2439], ["O", 0.3492, 0.1726, 0.204], ["Ba", 0.4464, 0.1314, 0.016], ["Si", 0.2265, 0.5757, 0.1826], ["O", 0.6125, 0.1934, 0.7153], ["Ba", 0.1087, 0.4815, 0.6797], ["O", 0.9325, 0.5826, 0.6926], ["Ba", 0.4941, 0.5592, 0.1518], ["O", 0.1691, 0.0903, 0.2664], ["Ba", 0.0136, 0.2044, 0.7883], ["Si", 0.7751, 0.4712, 0.0758], ["O", 0.8156, 0.0236, 0.4469], ["Ba", 0.5324, 0.7113, 0.6693], ["O", 0.0024, 0.8754, 0.083], ["O", 0.8392, 0.0522, 0.7091], ["O", 0.1844, 0.6987, 0.5324], ["O", 0.5978, 0.6379, 0.3205], ["O", 0.4851, 0.5351, 0.7477], ["O", 0.2979, 0.4764, 0.138], ["Ba", 0.9828, 0.9176, 0.8687], ["O", 0.3014, 0.9723, 0.1503], ["O", 0.4132, 0.2921, 0.8994], ["O", 0.3971, 0.8519, 0.5848], ["Ba", 0.8261, 0.8977, 0.602], ["Ba", 0.813, 0.2016, 0.5505], ["Ba", 0.1043, 0.064, 0.0698], ["O", 0.0024, 0.7252, 0.4163], ["Si", 0.6348, 0.297, 0.1707], ["O", 0.1346, 0.5293, 0.263], ["O", 0.9996, 0.2333, 0.4097], ["Si", 0.5213, 0.8436, 0.9017]]}, "structure_after_r2scan": {"lattice_angstrom": [[12.551, -0.421, 0.712], [-0.421, 12.517, -0.036], [0.712, -0.036, 12.313]], "sites_fractional": [["O", 0.849, 0.5002, 0.3752], ["Ba", 0.2389, 0.351, 0.0284], ["Ba", 0.4751, 0.2374, 0.3485], ["Ba", 0.7237, 0.0624, 0.934], ["O", 0.5403, 0.9411, 0.9008], ["O", 0.2133, 0.9533, 0.9424], ["Si", 0.0724, 0.2806, 0.5562], ["Ba", 0.1917, 0.2513, 0.3105], ["Ba", 0.3446, 0.8395, 0.3742], ["Si", 0.489, 0.4658, 0.5576], ["O", 0.0128, 0.7929, 0.6644], ["O", 0.2965, 0.6637, 0.2502], ["Ba", 0.8051, 0.5893, 0.5467], ["Ba", 0.661, 0.4913, 0.323], ["O", 0.6394, 0.1995, 0.2112], ["O", 0.6356, 0.2355, 0.483], ["O", 0.9701, 0.3195, 0.6363], ["O", 0.0699, 0.6796, 0.8241], ["Ba", 0.2829, 0.5362, 0.4314], ["O", 0.5253, 0.3651, 0.1697], ["Ba", 0.9833, 0.9788, 0.388], ["Ba", 0.728, 0.7195, 0.0014], ["O", 0.127, 0.3862, 0.4828], ["O", 0.3853, 0.5244, 0.6152], ["O", 0.4416, 0.1697, 0.575], ["Si", 0.8364, 0.9203, 0.1631], ["O", 0.146, 0.4113, 0.8636], ["Si", 0.0679, 0.7719, 0.5332], ["O", 0.154, 0.0101, 0.7559], ["Ba", 0.8699, 0.2265, 0.1381], ["O", 0.0651, 0.2628, 0.1758], ["O", 0.1331, 0.8848, 0.4969], ["Ba", 0.0102, 0.4223, 0.3194], ["O", 0.8451, 0.5701, 0.0941], ["Si", 0.9658, 0.6999, 0.7608], ["O", 0.689, 0.5043, 0.9754], ["O", 0.5142, 0.3603, 0.6312], ["Ba", 0.0484, 0.5504, 0.988], ["O", 0.9264, 0.1185, 0.9795], ["Si", 0.553, 0.2375, 0.5935], ["O", 0.8005, 0.9149, 0.0415], ["Si", 0.2248, 0.0515, 0.8531], ["Ba", 0.2425, 0.0604, 0.5568], ["O", 0.528, 0.7315, 0.9578], ["Si", 0.6492, 0.7548, 0.3069], ["O", 0.3569, 0.057, 0.355], ["Ba", 0.3211, 0.8024, 0.0293], ["O", 0.6173, 0.8029, 0.7501], ["O", 0.7447, 0.8379, 0.2372], ["Ba", 0.9134, 0.6888, 0.2668], ["O", 0.6277, 0.2441, 0.003], ["O", 0.5593, 0.8262, 0.3715], ["Ba", 0.2323, 0.8133, 0.7248], ["O", 0.8722, 0.7593, 0.833], ["O", 0.7148, 0.6932, 0.3908], ["O", 0.3478, 0.0821, 0.8013], ["O", 0.7335, 0.3804, 0.1332], ["O", 0.8821, 0.4007, 0.9662], ["O", 0.1624, 0.2451, 0.6312], ["Ba", 0.6022, 0.3714, 0.8404], ["O", 0.1838, 0.1607, 0.9146], ["O", 0.4628, 0.428, 0.4359], ["O", 0.4101, 0.7995, 0.8098], ["O", 0.2655, 0.5779, 0.0574], ["O", 0.8354, 0.0352, 0.2258], ["Ba", 0.6634, 0.0274, 0.3605], ["Ba", 0.498, 0.9991, 0.6914], ["Ba", 0.3181, 0.298, 0.7465], ["Si", 0.3001, 0.0452, 0.2417], ["O", 0.3273, 0.1574, 0.1719], ["Ba", 0.4351, 0.1276, 0.9877], ["Si", 0.222, 0.5764, 0.1877], ["O", 0.6078, 0.1979, 0.6989], ["Ba", 0.1046, 0.5001, 0.6839], ["O", 0.9276, 0.592, 0.701], ["Ba", 0.4813, 0.5545, 0.095], ["O", 0.1699, 0.0393, 0.2785], ["Ba", 0.0102, 0.2529, 0.838], ["Si", 0.7898, 0.4665, 0.0347], ["O", 0.7915, 0.0031, 0.4957], ["Ba", 0.5073, 0.7255, 0.5966], ["O", 0.9548, 0.8773, 0.1693], ["O", 0.8351, 0.034, 0.7541], ["O", 0.1506, 0.6771, 0.5386], ["O", 0.6046, 0.6684, 0.2195], ["O", 0.5977, 0.5427, 0.5515], ["O", 0.2388, 0.4572, 0.2386], ["Ba", 0.9702, 0.9464, 0.8699], ["O", 0.3395, 0.9422, 0.1732], ["O", 0.4175, 0.324, 0.9163], ["O", 0.3771, 0.8791, 0.5758], ["Ba", 0.8039, 0.8707, 0.6477], ["Ba", 0.8124, 0.174, 0.5999], ["Ba", 0.0876, 0.0592, 0.0951], ["O", 0.9641, 0.7519, 0.4659], ["Si", 0.6245, 0.2944, 0.1254], ["O", 0.0929, 0.5919, 0.2028], ["O", 0.039, 0.1848, 0.4726], ["Si", 0.5275, 0.8162, 0.8572]]}, "run_times": ["r²SCAN and HSE06 on the channel's crystal in our DFT code (8 atoms): 8 s on 16 vCPUs (Intel Xeon).", "melt and quench of the insulator on the channel with PET-MAD, 10 runs (272 atoms): 1,048 to 2,804 s each on 16 vCPUs (AMD EPYC, Intel Xeon).", "r²SCAN relaxation of the stack in our DFT code, 10 runs (368 atoms): 197 to 683 s each on 16 vCPUs (AMD EPYC, Intel Xeon).", "melt, quench and vibrations of the glass with PET-MAD, on its energy's gradient, 6 runs (99 atoms): 2,307 to 2,384 s each on 4 vCPUs (AMD EPYC).", "r²SCAN relaxation of the glass in our DFT code, 6 runs (99 atoms): 312 to 869 s each on 16 vCPUs (AMD EPYC, Intel Xeon).", "levels of the glass in our DFT code, once with HSE06 and twice with dielectric-dependent PBE0, 6 runs (99 atoms): 325 to 898 s each on 16 vCPUs (AMD EPYC, Intel Xeon)."]}